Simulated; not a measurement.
{"formula": "Cs2TcI5Cl", "space_group": "I4mm", "property": "effective masses", "method": {"name": "r²SCAN+rVV10 without spin–orbit coupling or phonons, as the bare bands' conductivity masses, averaged over each edge's carriers at 300 K", "program": "The DFT code and BoltzTraP2 26.3.1", "known_error": "We have no test on magnets, whose masses depend strongly on the functional."}, "notes": ["A carrier's mass is the harmonic mean over directions.", "The distance to the next band is the least at one k-point, among the states within 0.1 eV of the edge.", "The masses are averaged over magnetic domains.", "Spin–orbit coupling on its heavy atoms can change the masses markedly.", "The moments are held in their order, which a real crystal may have lost at 300 K. Another order, even of nearly the same energy, can halve or double a heavy mass.", "The remaining notes are on the crystal's structure and ground state.", "Without a U, the gap in r²SCAN+rVV10 of a compound with moments on an open d shell can be several times too narrow.", "With spin–orbit coupling a gap in r²SCAN+rVV10 is usually too narrow, so it needn't be nearer the real one than the gap without.", "r²SCAN+rVV10 can choose the wrong magnetic order, or give one to a crystal that really has none."], "values": {"electron_mass_mₑ": 2.9, "electron_masses_by_direction_mₑ": {"in the ab plane": 3.3, "along c": 2.3}, "electron_density_of_states_mass_mₑ": 3.8, "effective_density_of_conduction_states_at_300_K_per_cm3": 1.8e+20, "distance_to_the_next_conduction_band_of_its_spin_eV": 0.02, "hole_mass_mₑ": 0.91, "hole_masses_by_direction_mₑ": {"in the ab plane": 0.61, "along c": 21}, "hole_density_of_states_mass_mₑ": 1.8, "effective_density_of_valence_states_at_300_K_per_cm3": 6.3e+19, "distance_to_the_next_valence_band_of_its_spin_eV": 0.04}, "structure": {"cell": {"a": 7.982, "c": 11.201}, "sites": [["Cs", "4b", 0, 0.5, 0], ["Tc", "2a", 0, 0, 0.2471], ["I", "2a", 0, 0, 0.4906], ["I", "8c", 0.2433, 0.2433, 0.2493], ["Cl", "2a", 0, 0, 0.0348]], "relaxed_in": "r²SCAN+rVV10", "starting_structure": "a calculated one from the Alexandria database"}, "ground_state": {"method": "r²SCAN+rVV10", "program": "dft", "energy_above_hull_meV_per_atom": 16, "magnetic_order": "antiferromagnetic"}, "notes_on_the_results": {"notes": ["The magnetic cell is twice as large as the crystal's primitive cell. That folds the bands, so the next band can be the same one, brought from another wavevector."]}, "run_times": {"this_property": ["r²SCAN+rVV10 single point with band energies, 5 runs (18 atoms, 64 k-points, spin-polarised): from 59 s (bands at 18 k-points) to 8.3 min (bands at 320 k-points) on 16 vCPUs (Intel Xeon), summing to 22 min.", "BoltzTraP2, band interpolation and Boltzmann transport (18 atoms, 16 bands, 359 irreducible k-points): 4 s on 4 vCPUs (Intel Xeon).", "Together these used 5.8 vCPU-hours."]}}